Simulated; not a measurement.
{"formula": "Sr2CuIn8", "space_group": "P4/mmm", "property": "optical response and colour of a metal", "method": {"name": "r²SCAN", "program": "dft", "known_error": "In our tests on 21 metals, its reflectance near 633 nm missed the measured one by 4 percentage points in the median, but by 19 to 28 in copper, TiN and AuAl₂, and in an earlier test by 38 in VN."}, "notes": ["The spectrum is that of independent particles, without local fields or spin–orbit coupling. The free electrons' damping isn't calculated, but taken as 0.1 eV. The transitions between bands are smeared by 0.1 eV, and their lifetimes, which would smooth peaks and dips, are left out.", "A reflectance is a flat surface's at normal incidence, and the colour is that of its mirror reflection in daylight. They and ε are means over polarisations. The film is free-standing and has that mean ε, and the sunlight is AM1.5G. The sphere is far smaller than the wavelength, and a value for a range is a mean over photon energy.", "The lowest plasmon is taken as the first energy at which ε₁ rises through zero with an ε₂ under 2, or under 5 if that zero is sharp. The strongest peak of energy loss can lie far higher. Over 8 eV ε₁ often grazes zero, so the plasmon can be many eV wide, and another zero could have counted. Its energy hasn't been tested against measurement."], "values": {"unscreened_plasma_energy_of_free_electrons_eV": 5.55, "least_unscreened_plasma_energy_over_polarisations_eV": 4.53, "polarisation_of_plasmon_and_onset": "across c", "lowest_plasmon_eV": 11.31, "interband_onset_eV": null, "reflectance_percent": {"450 nm": 75, "550 nm": 78, "633 nm": 79, "650 nm": 79}, "permittivity_at_633_nm": {"ε1": -23, "ε2": 18}, "interband_ε2": {"0.5 eV": 111, "0.75 eV": 81, "1 eV": 47, "1.25 eV": 46, "1.5 eV": 35, "2 eV": 17, "3 eV": 6.4, "5 eV": 4.3}, "plasmonic_quality_−ε1/ε2_at_633_nm": 1.3, "colour_CIELAB": {"L*": 91, "a*": 0, "b*": 2, "C*": 2}, "sunlight_absorbed_by_an_opaque_piece_percent": 21, "daylight_through_a_10_nm_film_percent": 22, "width_of_hyperbolic_range_eV": 0.0, "absorption_of_a_small_sphere_in_water_um2_per_um3": {"400 to 700 nm": 12, "700 to 1350 nm": 2.4}, "mean_interband_ε2_from_800_to_2500_nm": 61}, "structure": {"cell": {"a": 4.788, "c": 12.459}, "sites": [["Sr", "2g", 0, 0, 0.3063], ["Cu", "1a", 0, 0, 0], ["In", "2e", 0, 0.5, 0.5], ["In", "2h", 0.5, 0.5, 0.2966], ["In", "4i", 0, 0.5, 0.1189]], "relaxed_in": "r²SCAN", "starting_structure": "a guess, made by putting other elements into a known structure and scaling its cell"}, "ground_state": {"method": "r²SCAN", "program": "dft", "energy_above_hull_meV_per_atom": 79, "magnetic_order": "none"}, "notes_on_the_results": {"notes": ["The free electrons' plasma energy is 5.55 eV (6.0 across c and 4.5 along c). The plasmon is given for light polarised across c, where the crystal conducts best. With the transitions between bands, the lowest plasmon lies at 11.31 eV, where that polarisation's ε₁ rises through zero and ε₂, with the free electrons' part, is 0.28.", "For light polarised across c, the ε₂ of the transitions between bands is already over 1 at 0.3 eV, the lowest energy that is looked at, so no onset is given. A clear window, in which it stays under 1 just above the plasmon, is looked for only where the plasmon lies under 5 eV.", "The absorption of a small sphere of it in water has no strong, clear peak between 0.5 and 5 eV, but rises to 123 μm² per μm³ by 5 eV. The sphere's plasmon needs ε₁ near −3.5 and a small ε₂."]}, "run_times": {"this_property": ["r²SCAN single point with independent-particle optics (11 atoms, 200 k-points, 164 bands, k·p interpolation between the k-points): 2.6 min on 4 vCPUs (AMD EPYC)."]}}